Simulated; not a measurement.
{"material": "amorphous SiO₂/largely crystalline HfO₂ with an oxide layer of 75% Ta and 25% Zr", "family": "dipole layers between amorphous silica and largely crystalline hafnia", "design": {"dopant": "Zr", "codopant": "Ta", "share": 75}, "added_cations_1e14_per_cm2": {"Ta": 5.44, "Zr": 1.81}, "method": "Learned potentials made this structure. NEP89 quenched the two films, and PET-MAD relaxed them, and then, with every mass set to 25 u, melted the middle of the stack at 5000 K, held it at 3200 K for 4.5 ps, cooled it to 1400 K in 9 ps and then to 100 K, and relaxed it. r²SCAN at 500 eV (PAW, Γ point, dipole correction) then relaxed it for up to 12 steps, towards 0.12 eV/Å. Atoms tagged 0 stayed where the potentials put them, and those tagged 2 moved as one body. The undoped stacks' and crystalline oxides' values were calculated beforehand in the DFT code, with the same PAW files. A threshold shift is the vacuum step of a blank, which is the same stack with a layer of HfO₂, less this stack's.", "check_against_measurements": "This method missed its check: for six elements, differences between mean shifts were 0.32 V off, where 0.25 was allowed and predicting no change gives 0.44. That supports a large change's direction, and not its size. The other quantities are unchecked. No measured shift was compared for Zr.", "limits": "There is no silicon channel, gate metal or fixed charge, and the layer was put at the interface by hand. The potentials have no explicit long-range electrostatics. PET-MAD's energies favour large dipoles more than r²SCAN's do, so it probably exaggerates differences between layers. The slab's free faces can set its gap. The melt's height is fixed by an assumed volume for each oxide, which the added thickness mostly repeats.", "note": "This is one small glass. Its step scatters from glass to glass by 0.6 to 1.2 V, depending on the layer, so only the mean of many is a prediction. A state's shares are as the DFT code divides it among the atoms, and another division would give other shares.", "zero_of_the_shifts": "The blank only adds HfO₂ to HfO₂, which should shift nothing, yet its vacuum step lies 0.26 ± 0.05 V from that of the stack with no layer, for an unknown cause. So the zero of these shifts is unsure by about that much, and those from the blank were mostly more negative than the measured ones. This layer's mean shift is negative from the blank and positive from the stack with no layer, so the calculation doesn't show which way it moves a threshold.", "threshold_shift_of_all_cells_V": {"mean": -0.092, "standard_error": 0.071, "cells": 126, "mean_from_the_stack_with_no_layer": 0.18}, "r2SCAN": {"vacuum_step_hafnia_less_silica_eV": -1.285, "slab_gap_eV": 3.99, "highest_filled_state_shares": {"Si": 0.0, "O": 0.95, "Hf": 0.03, "Ta": 0.01, "Zr": 0.01}, "lowest_empty_state_shares": {"Si": 0.01, "O": 0.33, "Hf": 0.09, "Ta": 0.56, "Zr": 0.02}, "threshold_shift_V": -0.51, "largest_force_left_eV_per_angstrom": 0.069, "dopants": {"Ta": {"effective_coordination_number": 4.89, "oxygen_bond_angstrom": 1.936, "share_of_its_oxygens_on_Si": 0.27, "share_of_its_oxygens_on_Hf": 0.54}, "Zr": {"effective_coordination_number": 5.01, "oxygen_bond_angstrom": 2.065, "share_of_its_oxygens_on_Si": 0.33, "share_of_its_oxygens_on_Hf": 0.56}}, "Si_O_Si_bridges": 43, "oxygens_on_one_Si": 10, "O_O_bonds": 0}, "structure_from_the_learned_potentials": {"cell_angstrom": [10.5, 10.5, 29.0], "elements": "Si O O Si O O Si O O O O O O O O O O O Si Si O Si O O O O Si Si O O Si O O Si Si O Si O Si Si O O O O Si Si O O O O O O O Si Si O O O Si Si Si O O Si O O O Si O O O Si O O O O Hf O O O O Hf O O O O Hf O O O O O O Hf O Hf O O Hf O O O O Hf Hf Hf Hf Hf O Hf Hf Hf Hf O Hf Hf Hf O Hf O O O O Hf O Hf O O O O O O O O O O Hf O O Hf O Hf O O O Ta Zr Ta O O O O O Ta O O O O O O O O Ta O O Ta O O O Ta Zr", "tags": "001001101000110110010000100110111011001001111000011011011100100101110101111211211112112222121222212212221121211121221122111221112212122211222112111111111111111111111111111", "positions_angstrom": [[9.808, 4.388, 6.02], [6.827, 3.411, 7.813], [9.643, 6.434, 12.111], [0.954, 9.727, 6.467], [6.502, 7.398, 5.471], [5.038, 6.828, 9.797], [3.043, 4.53, 9.227], [2.878, 5.903, 8.376], [8.746, 7.561, 9.812], [0.759, 0.532, 5.481], [5.803, 4.938, 6.023], [9.678, 7.114, 7.475], [5.426, 6.132, 12.322], [3.329, 7.825, 12.05], [9.866, 4.404, 7.634], [3.052, 8.303, 9.346], [9.252, 1.357, 11.644], [4.779, 7.23, 7.308], [6.358, 0.833, 6.455], [8.692, 10.414, 11.11], [8.28, 4.0, 5.625], [10.03, 7.358, 5.912], [0.396, 3.266, 5.527], [7.738, 0.859, 7.354], [6.169, 4.567, 10.22], [0.888, 8.255, 5.786], [6.811, 3.658, 6.217], [10.076, 7.006, 10.656], [2.442, 10.037, 11.2], [4.859, 0.7, 7.171], [0.071, 4.359, 9.052], [10.194, 3.292, 12.441], [5.331, 1.031, 12.725], [3.263, 0.778, 7.605], [5.825, 3.388, 9.143], [3.567, 4.914, 10.741], [3.914, 7.117, 8.651], [10.159, 9.804, 7.489], [5.255, 0.292, 14.197], [6.037, 6.415, 6.666], [4.265, 3.652, 8.632], [8.388, 4.19, 13.828], [5.864, 2.042, 10.089], [1.612, 3.81, 9.102], [5.074, 5.594, 10.837], [0.844, 1.93, 6.332], [7.196, 6.24, 7.825], [6.655, 10.052, 5.474], [10.175, 5.834, 5.345], [0.959, 1.564, 10.417], [0.119, 5.771, 9.782], [2.39, 1.992, 6.895], [0.87, 7.974, 10.818], [2.462, 1.04, 10.653], [7.415, 8.677, 5.868], [9.332, 9.446, 12.218], [9.655, 3.332, 9.897], [3.219, 1.01, 9.218], [9.21, 0.554, 8.001], [8.287, 7.394, 8.243], [10.292, 2.433, 11.056], [6.299, 2.237, 5.61], [8.869, 8.301, 5.224], [2.415, 8.474, 10.851], [10.222, 1.77, 7.532], [7.277, 2.665, 12.214], [7.095, 0.066, 11.246], [6.365, 1.493, 11.557], [7.6, 8.695, 7.51], [9.055, 0.085, 9.54], [2.43, 9.941, 7.135], [8.689, 2.73, 13.058], [2.615, 0.227, 20.153], [6.149, 5.479, 20.111], [2.43, 2.721, 19.994], [6.071, 9.046, 23.765], [6.009, 4.157, 18.33], [4.327, 5.568, 18.26], [2.573, 9.049, 23.767], [6.239, 8.033, 19.599], [9.568, 5.59, 20.115], [7.876, 6.691, 19.664], [3.866, 3.573, 14.048], [4.318, 6.644, 21.762], [7.34, 2.617, 17.828], [1.249, 0.586, 13.583], [4.316, 2.646, 23.339], [9.569, 6.608, 23.724], [0.82, 9.368, 21.954], [2.57, 3.794, 23.776], [6.096, 2.794, 19.972], [6.067, 1.353, 23.71], [1.416, 2.825, 14.887], [2.57, 10.483, 22.233], [0.812, 1.398, 21.754], [6.072, 10.484, 22.237], [4.316, 1.393, 21.753], [4.177, 8.337, 18.129], [9.571, 10.488, 22.24], [9.571, 9.051, 23.771], [0.869, 5.746, 17.776], [4.321, 9.366, 21.948], [7.82, 1.397, 21.757], [4.321, 7.9, 23.343], [9.678, 9.658, 18.131], [0.494, 3.96, 16.233], [0.817, 2.646, 23.344], [2.648, 4.25, 18.516], [6.064, 3.794, 23.766], [0.708, 6.825, 19.59], [5.871, 9.534, 18.285], [0.151, 7.15, 16.271], [7.822, 7.9, 23.344], [4.242, 0.306, 18.137], [6.068, 5.234, 22.242], [2.568, 5.235, 22.249], [4.347, 6.946, 19.638], [9.472, 8.051, 19.489], [0.82, 7.902, 23.348], [9.568, 1.355, 23.714], [5.675, 6.449, 15.042], [1.056, 3.035, 17.99], [4.256, 3.058, 18.274], [9.57, 5.238, 22.25], [7.823, 6.646, 21.761], [2.567, 9.529, 18.558], [9.382, 2.962, 16.237], [6.054, 0.249, 20.05], [7.82, 4.12, 21.956], [7.824, 9.369, 21.951], [2.451, 5.513, 20.094], [2.57, 6.607, 23.72], [6.51, 8.524, 16.659], [2.566, 1.352, 23.704], [0.819, 4.121, 21.962], [6.073, 6.604, 23.714], [7.769, 1.633, 19.607], [2.44, 8.004, 19.885], [4.315, 4.117, 21.951], [7.818, 2.648, 23.343], [9.567, 3.797, 23.776], [4.328, 1.645, 19.699], [5.636, 4.153, 16.279], [0.816, 6.649, 21.766], [3.782, 0.807, 14.734], [4.543, 7.39, 13.488], [8.097, 1.466, 16.178], [2.62, 1.948, 13.793], [0.888, 0.4, 18.24], [9.057, 5.783, 15.971], [7.788, 0.118, 18.064], [9.537, 0.011, 16.118], [9.612, 0.229, 20.018], [9.292, 5.811, 13.88], [0.523, 5.582, 14.725], [9.585, 2.676, 19.723], [6.395, 0.709, 15.241], [2.73, 4.52, 16.418], [7.212, 5.934, 17.816], [2.942, 2.014, 11.869], [8.051, 7.192, 14.264], [0.949, 8.394, 17.771], [4.216, 4.848, 15.335], [0.308, 8.404, 14.748], [3.288, 6.504, 14.474], [7.326, 6.958, 16.109], [5.1, 9.153, 13.959], [8.807, 1.497, 14.115], [8.956, 8.017, 16.94], [0.708, 1.791, 19.611], [10.12, 10.129, 14.062]]}, "structure_after_r2SCAN": {"cell_angstrom": [10.5, 10.5, 29.0], "elements": "Si O O Si O O Si O O O O O O O O O O O Si Si O Si O O O O Si Si O O Si O O Si Si O Si O Si Si O O O O Si Si O O O O O O O Si Si O O O Si Si Si O O Si O O O Si O O O Si O O O O Hf O O O O Hf O O O O Hf O O O O O O Hf O Hf O O Hf O O O O Hf Hf Hf Hf Hf O Hf Hf Hf Hf O Hf Hf Hf O Hf O O O O Hf O Hf O O O O O O O O O O Hf O O Hf O Hf O O O Ta Zr Ta O O O O O Ta O O O O O O O O Ta O O Ta O O O Ta Zr", "tags": "001001101000110110010000100110111011001001111000011011011100100101110101111211211112112222121222212212221121211121221122111221112212122211222112111111111111111111111111111", "positions_angstrom": [[9.808, 4.388, 6.02], [6.827, 3.411, 7.813], [9.572, 6.46, 12.042], [0.954, 9.727, 6.467], [6.502, 7.398, 5.471], [5.025, 6.822, 9.799], [3.033, 4.521, 9.218], [2.878, 5.903, 8.376], [8.701, 7.562, 9.803], [0.759, 0.532, 5.481], [5.803, 4.938, 6.023], [9.678, 7.114, 7.475], [5.364, 6.122, 12.312], [3.22, 7.771, 11.92], [9.866, 4.404, 7.634], [3.028, 8.319, 9.283], [9.024, 1.378, 11.52], [4.779, 7.23, 7.308], [6.358, 0.833, 6.455], [8.521, 10.39, 11.041], [8.28, 4.0, 5.625], [10.03, 7.358, 5.912], [0.396, 3.266, 5.527], [7.738, 0.859, 7.354], [6.157, 4.551, 10.217], [0.888, 8.255, 5.786], [6.811, 3.658, 6.217], [10.045, 7.022, 10.607], [2.407, 10.05, 11.159], [4.859, 0.7, 7.171], [0.066, 4.362, 9.052], [10.077, 3.206, 12.398], [5.072, 0.986, 12.545], [3.263, 0.778, 7.605], [5.814, 3.39, 9.121], [3.55, 4.9, 10.728], [3.914, 7.117, 8.651], [10.159, 9.804, 7.489], [4.967, 0.305, 14.034], [6.037, 6.415, 6.666], [4.265, 3.652, 8.632], [8.196, 4.186, 13.626], [5.795, 2.0, 9.975], [1.599, 3.794, 9.113], [5.052, 5.576, 10.826], [0.844, 1.93, 6.332], [7.196, 6.24, 7.825], [6.655, 10.052, 5.474], [10.175, 5.834, 5.345], [0.783, 1.438, 10.327], [0.121, 5.781, 9.767], [2.39, 1.992, 6.895], [0.79, 8.046, 10.72], [2.329, 1.046, 10.596], [7.415, 8.677, 5.868], [9.158, 9.441, 12.154], [9.612, 3.352, 9.868], [3.161, 1.036, 9.206], [9.21, 0.554, 8.001], [8.287, 7.394, 8.243], [10.18, 2.376, 10.996], [6.299, 2.237, 5.61], [8.869, 8.301, 5.224], [2.346, 8.502, 10.759], [10.222, 1.77, 7.532], [7.053, 2.611, 12.152], [6.924, 0.005, 11.164], [6.187, 1.435, 11.456], [7.6, 8.695, 7.51], [8.966, 0.02, 9.499], [2.43, 9.941, 7.135], [8.5, 2.693, 12.927], [2.27, 0.313, 19.957], [5.789, 5.558, 19.912], [2.087, 2.803, 19.826], [5.72, 9.126, 23.568], [5.68, 4.197, 18.156], [3.992, 5.635, 18.038], [2.222, 9.129, 23.57], [5.916, 8.1, 19.387], [9.233, 5.664, 19.921], [7.549, 6.759, 19.485], [3.556, 3.601, 13.926], [3.966, 6.724, 21.565], [7.026, 2.67, 17.658], [0.987, 0.611, 13.411], [3.965, 2.726, 23.142], [9.218, 6.687, 23.527], [0.468, 9.448, 21.756], [2.218, 3.874, 23.579], [5.764, 2.859, 19.792], [5.716, 1.433, 23.512], [1.125, 2.798, 14.835], [2.219, 10.563, 22.036], [0.461, 1.478, 21.557], [5.72, 10.564, 22.04], [3.964, 1.473, 21.556], [3.849, 8.396, 17.936], [9.22, 10.568, 22.042], [9.22, 9.131, 23.574], [0.578, 5.801, 17.636], [3.969, 9.446, 21.751], [7.469, 1.477, 21.56], [3.97, 7.98, 23.146], [9.354, 9.714, 17.96], [0.146, 3.996, 16.087], [0.466, 2.726, 23.147], [2.308, 4.315, 18.354], [5.713, 3.874, 23.569], [0.383, 6.907, 19.423], [5.54, 9.596, 18.088], [-0.097, 7.18, 16.134], [7.471, 7.98, 23.147], [3.906, 0.369, 17.94], [5.717, 5.314, 22.046], [2.217, 5.315, 22.052], [4.027, 7.003, 19.433], [9.123, 8.116, 19.313], [0.469, 7.982, 23.152], [9.216, 1.435, 23.517], [5.429, 6.453, 14.979], [0.709, 3.1, 17.834], [3.918, 3.126, 18.111], [9.218, 5.317, 22.053], [7.472, 6.726, 21.564], [2.24, 9.59, 18.382], [9.047, 2.992, 16.052], [5.707, 0.314, 19.848], [7.469, 4.2, 21.759], [7.472, 9.449, 21.754], [2.128, 5.598, 19.909], [2.219, 6.687, 23.523], [6.241, 8.579, 16.495], [2.214, 1.432, 23.507], [0.468, 4.201, 21.764], [5.722, 6.684, 23.517], [7.439, 1.691, 19.428], [2.126, 8.09, 19.717], [3.964, 4.197, 21.754], [7.467, 2.728, 23.146], [9.216, 3.877, 23.579], [3.986, 1.703, 19.505], [5.318, 4.118, 16.123], [0.464, 6.728, 21.569], [3.499, 0.815, 14.574], [4.384, 7.385, 13.396], [7.771, 1.492, 16.026], [2.325, 1.988, 13.69], [0.556, 0.458, 18.065], [8.808, 5.79, 15.819], [7.464, 0.173, 17.886], [9.227, 0.03, 15.988], [9.269, 0.296, 19.83], [9.058, 5.823, 13.749], [0.281, 5.615, 14.6], [9.249, 2.742, 19.556], [6.093, 0.756, 15.076], [2.4, 4.544, 16.259], [6.922, 5.965, 17.638], [2.704, 2.098, 11.774], [7.799, 7.204, 14.118], [0.627, 8.441, 17.637], [3.905, 4.869, 15.219], [0.138, 8.457, 14.659], [3.068, 6.532, 14.342], [7.076, 7.01, 15.97], [4.869, 9.168, 13.847], [8.571, 1.472, 13.994], [8.692, 8.038, 16.77], [0.373, 1.854, 19.431], [9.894, 10.147, 13.977]]}, "run_times": ["melt and quench of 2 cells with the learned potential PET-MAD, 64 runs (171 atoms): 2,105 to 7,622 s each on 4 vCPUs (AMD EPYC, Intel Xeon).", "r²SCAN relaxation, 127 runs (171 atoms): 131 to 678 s each on 16 vCPUs (AMD EPYC, Intel Xeon).", "HSE06 single point, 4 runs (171 atoms): 549 to 724 s each on 16 vCPUs (AMD EPYC)."]}